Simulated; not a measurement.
{"material": "amorphous Al₅₃Y₄₇ oxide", "nominal_atomic_percent": {"Al": 21.2, "O": 60.0, "Y": 18.8}, "how_its_cells_were_made": "The learned potential PET-MAD-S 1.6 cooled 6 melts of about 100 atoms (starting temperature 3400 to 4000 K) at 75 to 87 K/ps, with its pressure corrected to DFT's, to 45% of their starting temperature, and then to 300 K in a few ps. VASP, in r²SCAN+rVV10 without spin, then relaxed each glass's atoms and volume at 0 K. Springs kept the hot anions from pairing. So fast a quench leaves more disorder than a real glass has, and the composition may really crystallise or unmix.", "cell": "Number 4 of 6. One cell's values scatter about the glass's.", "atoms_in_the_cell": {"Al": 22, "O": 60, "Y": 18}, "structure": {"method": "A learned potential's quench, last relaxed in r²SCAN+rVV10 by our DFT code.", "cubic_cell_side_angstrom": 10.761, "positions_angstrom": {"Al": [[1.07, 10.55, 2.35], [8.32, 7.72, 1.41], [5.56, 6.5, 2.17], [10.63, 4.51, 8.2], [6.35, 2.21, 1.41], [1.22, 6.49, 9.53], [8.38, 2.68, 7.45], [8.51, 5.41, 5.98], [1.33, 1.97, 4.54], [2.48, 9.77, 5.15], [2.73, 3.74, 9.59], [9.6, 5.95, 3.27], [3.51, 8.92, 1.92], [3.03, 5.79, 1.18], [7.68, 0.3, 8.81], [9.64, 9.15, 3.56], [9.38, 1.03, 4.84], [8.2, 8.8, 6.23], [1.21, 7.38, 3.02], [5.28, 1.71, 9.21], [5.22, 7.1, 10.25], [3.51, 6.97, 7.73]], "O": [[10.44, 2.45, 4.11], [6.29, 8.12, 9.31], [10.09, 5.27, 6.71], [8.51, 5.05, 4.27], [7.62, 6.92, 6.4], [6.13, 0.07, 9.59], [7.62, 9.81, 7.6], [1.32, 9.1, 6.26], [9.25, 9.91, 5.26], [0.47, 5.63, 2.74], [7.56, 3.42, 1.6], [7.6, 3.97, 6.5], [4.31, 8.55, 0.22], [2.46, 7.34, 1.76], [7.31, 5.37, 9.19], [6.72, 9.19, 5.31], [5.17, 2.19, 0.14], [3.0, 4.52, 2.38], [8.74, 8.45, 10.65], [2.26, 3.33, 5.08], [2.25, 2.61, 0.13], [2.04, 6.8, 4.54], [1.84, 6.37, 7.85], [10.17, 3.22, 0.78], [8.9, 6.13, 1.67], [7.86, 1.53, 4.08], [7.29, 0.71, 1.4], [1.84, 1.51, 2.89], [9.68, 8.3, 7.31], [9.31, 0.34, 9.35], [1.08, 0.04, 9.02], [2.39, 10.24, 1.03], [5.29, 0.98, 5.76], [10.31, 0.09, 3.43], [6.65, 7.31, 1.04], [9.4, 1.5, 6.58], [1.35, 8.15, 9.89], [4.74, 7.88, 2.89], [2.19, 5.28, 10.46], [9.43, 3.31, 8.73], [4.15, 9.35, 5.33], [4.72, 5.86, 0.77], [4.36, 6.29, 6.34], [4.25, 3.3, 8.64], [4.96, 3.79, 5.74], [2.17, 9.46, 3.42], [4.77, 10.37, 2.12], [6.99, 1.95, 8.31], [1.33, 3.54, 8.5], [8.11, 8.93, 2.65], [0.01, 0.59, 1.0], [5.66, 5.54, 3.63], [4.42, 6.15, 8.97], [4.04, 0.73, 8.32], [10.35, 5.78, 9.45], [0.1, 8.72, 2.15], [10.03, 7.45, 4.21], [1.97, 0.72, 5.6], [5.36, 2.21, 2.9], [3.76, 8.65, 7.94]], "Y": [[9.13, 1.65, 2.08], [1.06, 3.62, 2.12], [6.04, 0.11, 3.94], [6.32, 9.6, 0.6], [6.64, 3.56, 4.27], [5.35, 9.98, 7.19], [10.6, 10.34, 7.26], [10.61, 9.5, 10.65], [3.43, 5.03, 4.53], [5.67, 4.83, 7.7], [3.67, 2.15, 6.51], [0.57, 7.12, 6.15], [5.4, 7.58, 4.92], [3.59, 1.45, 1.59], [8.61, 4.6, 0.03], [2.93, 9.76, 9.56], [0.24, 1.9, 9.88], [8.17, 7.36, 8.77]]}}, "density": {"method": "The volume that VASP's r²SCAN+rVV10 gave after the learned potential's quench.", "known_error": "It was 4% from the measured density (root mean square) in 45 oxide glasses and dense films.", "g_per_cm3": 4.2}, "thermal_conductivity": {"method": "Calculated by the harmonic theory of Allen and Feldman, in r²SCAN+rVV10 without spin, by our plane-wave PAW DFT code. That relaxed the cell's atoms again at its volume, to 0.003 eV/Å, and found its force constants by perturbation theory, at 500 eV and Γ. They were interpolated to 4×4×4 wavevectors, with the long-ranged forces of the Born charges. A mode's diffusivity sums its couplings to the others by the heat flux, and we gave that sum's delta function a Gaussian's standard deviation of 1.3 meV, which is four spacings of the lower half of the modes. The modes have Bose–Einstein statistics, and the structure is frozen at every temperature. Anharmonicity, the long free paths of sound waves, any electrons' heat and a film's interfaces are left out.", "known_error": "It usually reads low, and it failed its check on films. For about 55 bulk oxide glasses at room temperature, it gave a median 0.8 of the measured value, and 0.65 to 1.1 for eight in ten. About a quarter of those were measured as diffusivities, which we multiplied by our own heat capacities. For 19 oxide and nitride films the median was 0.8 too, but that range was 0.5 to 1.6, and it predicted the changes between one laboratory's films no better than assuming none. In–Zn and In–Ga–Zn oxides read 0.45 to 0.75, and no oxide of Hf or Zr could be checked. Other temperatures are nearly unchecked, and the cold values can be much lower still, as Si₃N₄'s was at 100 K.", "at_300_k_w_per_m_k": 0.996, "along_x_y_and_z_at_300_k_w_per_m_k": [1.04, 0.975, 0.974], "by_temperature_w_per_m_k": {"100 K": 0.462, "150 K": 0.666, "200 K": 0.814, "250 K": 0.92, "300 K": 0.996, "400 K": 1.09, "500 K": 1.15, "600 K": 1.18}}, "dielectric_response": {"method": "Perturbation theory in r²SCAN+rVV10 by our DFT code, on a shifted 2×2×2 mesh, with the ions' part from the harmonic modes at Γ. One soft mode can dominate that part in a cell.", "known_error": "These weren't themselves checked against measurements. In 356 oxide cells both constants were a median 2% above those of a method in VASP, whose static constant erred by about 25% against measured oxides. That one was 1.6 to 1.8 times too high for five of nine films with much La or Zr, and only 0.4 to 0.6 of the four highest measured constants, those of Nb₂O₅, SrTa₂O₆, LaLuO₃ and a bismuth borate.", "electronic_dielectric_constant": 3.34, "static_dielectric_constant": 12.9, "mean_born_charges_e": {"Al": 2.74, "O": -2.09, "Y": 3.62}}, "run_times": ["r²SCAN+rVV10 relaxation, perturbation theory with a field and Allen–Feldman sums in our DFT code (100 atoms): 439 s on 16 vCPUs (AMD EPYC)."]}